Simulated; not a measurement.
{"formula": "MgBeTe2", "space_group": "I-42d", "property": "infrared spectrum", "method": {"name": "r²SCAN+rVV10, from the harmonic vibrations at Γ and the Born charges, with the response to a field in r²SCAN", "program": "dft", "known_error": "In our tests of r²SCAN on 200 measured infrared and Raman lines of 41 crystals, half of the frequencies were within 1.6% and nine in ten within 7%, soft ones worst, but no intensity was compared with a measurement."}, "notes": ["By symmetry, the optical modes are A1 + 3B1, seen in Raman spectra alone; 3B2 + 6E, seen in both Raman and infrared spectra; and 2A2, seen in neither.", "Only a few kinds of bond are examined in naming a mode's motion, so it may also stretch others.", "The lines are at their harmonic, transverse frequencies. Stability away from Γ wasn't calculated. Intensities are areas, averaged over directions and for a mole of the formula as it's written. A relative one has the largest as 100, and is null where symmetry forbids the line. Brackets give the direction of the field that is absorbed. Only the main shares of the kinetic energy are given.", "The values leave out spin–orbit coupling.", "The remaining notes are on the crystal's structure and ground state.", "The gap in r²SCAN+rVV10 is typically 20 to 30% too narrow, by our tests.", "With spin–orbit coupling a gap in r²SCAN+rVV10 is usually too narrow, so it needn't be nearer the real one than the gap without."], "caution": "Some of these results are doubtful; see the notes after them.", "values": {"infrared_active_lines": 9, "strongest_line_cm-1": 430, "its_intensity_km_per_mol": 414, "total_intensity_km_per_mol": 1451, "highest_polar_longitudinal_frequency_cm-1": 453, "lines": [{"frequency_cm-1": 68, "symmetry": "E (⊥ c)", "relative_intensity": 0, "raman_active": true, "kinetic_energy": "Te 87%"}, {"frequency_cm-1": 98, "symmetry": "B2 (∥ c)", "relative_intensity": 0, "raman_active": true, "kinetic_energy": "Te 85%"}, {"frequency_cm-1": 100, "symmetry": "B1", "relative_intensity": null, "raman_active": true, "kinetic_energy": "Te 82%, Mg 15%"}, {"frequency_cm-1": 102, "symmetry": "E (⊥ c)", "relative_intensity": 0, "raman_active": true, "kinetic_energy": "Te 94%"}, {"frequency_cm-1": 125, "symmetry": "A2", "relative_intensity": null, "raman_active": false, "kinetic_energy": "Te 100%"}, {"frequency_cm-1": 128, "symmetry": "A1", "relative_intensity": null, "raman_active": true, "kinetic_energy": "Te 100%"}, {"frequency_cm-1": 141, "symmetry": "A2", "relative_intensity": null, "raman_active": false, "kinetic_energy": "Te 100%"}, {"frequency_cm-1": 232, "symmetry": "B2 (∥ c)", "relative_intensity": 26, "raman_active": true, "kinetic_energy": "Mg 79%, Te 21%"}, {"frequency_cm-1": 248, "symmetry": "B1", "relative_intensity": null, "raman_active": true, "kinetic_energy": "Mg 81%, Te 17%"}, {"frequency_cm-1": 256, "symmetry": "E (⊥ c)", "relative_intensity": 15, "raman_active": true, "kinetic_energy": "Mg 87%"}, {"frequency_cm-1": 262, "symmetry": "E (⊥ c)", "relative_intensity": 76, "raman_active": true, "kinetic_energy": "Mg 88%"}, {"frequency_cm-1": 394, "symmetry": "E (⊥ c)", "relative_intensity": 39, "raman_active": true, "kinetic_energy": "Be 95%", "motion": "stretches Be–Te"}, {"frequency_cm-1": 402, "symmetry": "B2 (∥ c)", "relative_intensity": 93, "raman_active": true, "kinetic_energy": "Be 93%", "motion": "stretches Be–Te"}, {"frequency_cm-1": 430, "symmetry": "E (⊥ c)", "relative_intensity": 100, "raman_active": true, "kinetic_energy": "Be 97%", "motion": "stretches Be–Te"}, {"frequency_cm-1": 456, "symmetry": "B1", "relative_intensity": null, "raman_active": true, "kinetic_energy": "Be 96%", "motion": "stretches Be–Te"}]}, "structure": {"cell": {"a": 6.129, "c": 11.684}, "sites": [["Mg", "4a", 0, 0, 0], ["Be", "4b", 0, 0, 0.5], ["Te", "8d", 0.294, 0.25, 0.125]], "relaxed_in": "r²SCAN+rVV10", "starting_structure": "a calculated one, made by putting other elements into a structure from the Materials Project or the Crystallography Open Database and relaxing it with the learned potential PET-OMat"}, "ground_state": {"method": "r²SCAN+rVV10", "program": "dft", "energy_above_hull_meV_per_atom": 38, "magnetic_order": "none"}, "notes_on_the_results": {"notes": ["The second strongest line, at 402 cm⁻¹, is 93% as strong as the strongest, so a small error could make them change places.", "The Born charges, as means over directions and each element's atoms, are 1.92 for Mg, 1.63 for Be and −1.77 for Te."]}, "run_times": {"this_property": ["r²SCAN+rVV10 finite-difference Γ-point phonons with their ground state (8 atoms, 75 k-points): 2.0 min on 4 vCPUs (Intel Xeon 6975P-C).", "r²SCAN DFPT permittivity and Born charges with their ground state (8 atoms, 75 k-points, further k-points of its own for the field's response): 8 s on 16 vCPUs (AMD EPYC).", "Together these used 10 vCPU-minutes."]}}